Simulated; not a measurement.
{"series": "Binding of F⁻, to give Ge(II) with n × fluoride, at a net charge of +2 − n", "what_changes": "the number of ligands, n", "about": "These values are gathered from the members' own records, and the series may have further members that aren't given here. A pair of members is compared in the methods that have both. The methods disagree on it if two put it in opposite orders, each by more than any stated margin, and it's otherwise too close to tell if one is within that margin. Signs are counted likewise. A percentage is null where the mean size is within the margin. Agreement between methods doesn't show that they're right.", "quantities": [{"quantity": "log₁₀ K of binding, with 12 outer waters", "methods_and_checks": ["Single points in def2-TZVPD and SMD water, with any CCSD(T) in a local approximation (DLPNO) and near its basis limit, on B3LYP-D4's structures and vibrations of the lowest forms that a learned potential proposed, at 25 °C. Any CCSD(T) has ωB97M-V's outer waters. All methods share their arrangements, which scatter by about 6 kJ/mol a solute, so small differences between members may be chance. Against 553 binding constants that were measured, or follow from measured constants, ωB97M-V's values with 12 outer waters were 2.5 powers of ten off on average (50% of their mean size), with a mean error of +1.8. The other methods' average misses were: PBE0-D3(BJ) 3.3, r²SCAN-D4 2.9, CCSD(T) 2.5 (on 131). Between like-charged cases that differ only in the ion or the ligand, the 2741 changes were off by 67% of their measured mean size, and 92% of the 1754 of a power of ten or more had the right sign. Within one oxidation state, the 2708 changes were off by 67% of their measured mean size, and 92% of the 1736 of a power of ten or more had the right sign. The check of ωB97M-V, whose marks were 2 powers of ten, 50% and 85%, was missed."], "members": [{"member": "n = 1", "note": "[Ge(H₂O)₄]²⁺ + F⁻ ⇌ [GeF(H₂O)₂]⁺ + 2 H₂O.", "ωB97M-V": 8.8, "PBE0-D3(BJ)": 8.9, "r²SCAN-D4": 8.7}, {"member": "n = 2", "note": "[GeF(H₂O)₂]⁺ + F⁻ ⇌ [GeF₂(H₂O)] + H₂O.", "ωB97M-V": 5.7, "PBE0-D3(BJ)": 5.3, "r²SCAN-D4": 4.7, "CCSD(T)": 7.0}, {"member": "n = 3", "note": "[GeF₂(H₂O)] + F⁻ ⇌ [GeF₃]⁻ + H₂O.", "ωB97M-V": 3.3, "PBE0-D3(BJ)": 2.4, "r²SCAN-D4": 2.0, "CCSD(T)": 3.9}, {"member": "n = 4", "note": "[GeF₃]⁻ + F⁻ ⇌ [GeF₄]²⁻.", "ωB97M-V": -5.0, "PBE0-D3(BJ)": -6.0, "r²SCAN-D4": -4.8, "CCSD(T)": -6.3}], "agreement": {"margin": 0.5, "all methods": {"on_each_member's_sign": {"agree": 4, "disagree": 0}, "on_each_pair's_order": {"agree": 6, "disagree": 0}}, "PBE0-D3(BJ) against ωB97M-V": {"on_each_member's_sign": {"agree": 4, "disagree": 0}, "on_each_pair's_order": {"agree": 6, "disagree": 0}, "mean_difference": -0.55, "mean_absolute_difference_as_percent_of_the_mean_size": 10.5, "mean_absolute_difference_in_changes_between_members_as_percent_of_their_mean_size": 8.7}, "r²SCAN-D4 against ωB97M-V": {"on_each_member's_sign": {"agree": 4, "disagree": 0}, "on_each_pair's_order": {"agree": 6, "disagree": 0}, "mean_difference": -0.55, "mean_absolute_difference_as_percent_of_the_mean_size": 11.4, "mean_absolute_difference_in_changes_between_members_as_percent_of_their_mean_size": 12.3}, "CCSD(T) against ωB97M-V": {"on_each_member's_sign": {"agree": 3, "disagree": 0}, "on_each_pair's_order": {"agree": 3, "disagree": 0}, "mean_difference": 0.2, "mean_absolute_difference_as_percent_of_the_mean_size": 22.9, "mean_absolute_difference_in_changes_between_members_as_percent_of_their_mean_size": 24.3}}}, {"quantity": "log₁₀ K of binding, with no outer waters", "methods_and_checks": ["Single points in def2-TZVPD and SMD water, with any CCSD(T) in a local approximation (DLPNO) and near its basis limit, on B3LYP-D4's structures and vibrations of the lowest forms that a learned potential proposed, at 25 °C. Each species' form was chosen by ωB97M-V, allowing for outer waters, and so needn't be its lowest without them, or in another method. Against 553 binding constants that were measured, or follow from measured constants, ωB97M-V's values with no outer waters were 9.3 powers of ten off on average (185% of their mean size), with a mean error of +9.3. The other methods' average misses were: PBE0-D3(BJ) 10.0, r²SCAN-D4 10.1, LC-ωPBE-D3(BJ) 10.4, CCSD(T) 9.1 (on 188). Between like-charged cases that differ only in the ion or the ligand, the 2741 changes were off by 121% of their measured mean size, and 93% of the 1754 of a power of ten or more had the right sign. Within one oxidation state, the 2708 changes were off by 120% of their measured mean size, and 93% of the 1736 of a power of ten or more had the right sign. The check of ωB97M-V, whose marks were 2 powers of ten, 50% and 85%, was missed."], "members": [{"member": "n = 1", "note": "[Ge(H₂O)₄]²⁺ + F⁻ ⇌ [GeF(H₂O)₂]⁺ + 2 H₂O.", "ωB97M-V": 27.9, "PBE0-D3(BJ)": 28.1, "r²SCAN-D4": 28.9, "LC-ωPBE-D3(BJ)": 28.3, "CCSD(T)": 30.5}, {"member": "n = 2", "note": "[GeF(H₂O)₂]⁺ + F⁻ ⇌ [GeF₂(H₂O)] + H₂O.", "ωB97M-V": 24.1, "PBE0-D3(BJ)": 24.4, "r²SCAN-D4": 25.6, "LC-ωPBE-D3(BJ)": 24.0, "CCSD(T)": 25.5}, {"member": "n = 3", "note": "[GeF₂(H₂O)] + F⁻ ⇌ [GeF₃]⁻ + H₂O.", "ωB97M-V": 19.4, "PBE0-D3(BJ)": 19.7, "r²SCAN-D4": 20.8, "LC-ωPBE-D3(BJ)": 19.5, "CCSD(T)": 20.0}, {"member": "n = 4", "note": "[GeF₃]⁻ + F⁻ ⇌ [GeF₄]²⁻.", "ωB97M-V": -2.7, "PBE0-D3(BJ)": -3.1, "r²SCAN-D4": -1.8, "LC-ωPBE-D3(BJ)": -4.2, "CCSD(T)": -4.1}], "agreement": {"margin": 0.5, "all methods": {"on_each_member's_sign": {"agree": 4, "disagree": 0}, "on_each_pair's_order": {"agree": 6, "disagree": 0}}, "PBE0-D3(BJ) against ωB97M-V": {"on_each_member's_sign": {"agree": 4, "disagree": 0}, "on_each_pair's_order": {"agree": 6, "disagree": 0}, "mean_difference": 0.1, "mean_absolute_difference_as_percent_of_the_mean_size": 1.6, "mean_absolute_difference_in_changes_between_members_as_percent_of_their_mean_size": 2.3}, "r²SCAN-D4 against ωB97M-V": {"on_each_member's_sign": {"agree": 4, "disagree": 0}, "on_each_pair's_order": {"agree": 6, "disagree": 0}, "mean_difference": 1.2, "mean_absolute_difference_as_percent_of_the_mean_size": 6.5, "mean_absolute_difference_in_changes_between_members_as_percent_of_their_mean_size": 2.3}, "LC-ωPBE-D3(BJ) against ωB97M-V": {"on_each_member's_sign": {"agree": 4, "disagree": 0}, "on_each_pair's_order": {"agree": 6, "disagree": 0}, "mean_difference": -0.275, "mean_absolute_difference_as_percent_of_the_mean_size": 2.8, "mean_absolute_difference_in_changes_between_members_as_percent_of_their_mean_size": 6.1}, "CCSD(T) against ωB97M-V": {"on_each_member's_sign": {"agree": 4, "disagree": 0}, "on_each_pair's_order": {"agree": 6, "disagree": 0}, "mean_difference": 0.8, "mean_absolute_difference_as_percent_of_the_mean_size": 8.1, "mean_absolute_difference_in_changes_between_members_as_percent_of_their_mean_size": 13.3}}}, {"quantity": "the product's shortest bond from the centre to that ligand, in Å", "methods_and_checks": ["B3LYP-D4 in C-PCM water, with no outer waters. Each species' form was chosen by ωB97M-V, allowing for outer waters, and so needn't be its lowest without them, or in another method."], "members": [{"member": "n = 1", "note": "In [GeF(H₂O)₂]⁺.", "B3LYP-D4": 1.813}, {"member": "n = 2", "note": "In [GeF₂(H₂O)].", "B3LYP-D4": 1.841}, {"member": "n = 3", "note": "In [GeF₃]⁻.", "B3LYP-D4": 1.873}, {"member": "n = 4", "note": "In [GeF₄]²⁻.", "B3LYP-D4": 1.898}]}]}